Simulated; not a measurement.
{"formula": "NH4BH4", "space_group": "Pma2", "property": "Bader charges", "method": {"name": "r²SCAN+rVV10, with Bader's analysis of the density", "program": "our DFT code", "known_error": "In our tests on over 100 crystals, our DFT code's and VASP's mean charges of an element differed by 0.01 e in the median, and by about 0.3 e at most, in perchlorates, where our DFT code's match a calculation with all the electrons."}, "notes": ["Sites are numbered by element in the order of the structure's list, and are given only where an element's atoms differ by 0.05 e or more.", "A Bader charge is not an oxidation state: in a salt it's usually smaller, and in an alloy it also counts how the atoms share the space.", "Our own script averages the atoms' charges, and gives any maximum of the density on a bond between two like atoms of a non-metal or metalloid to those atoms.", "The remaining notes are on the crystal's structure and ground state.", "In a crystal of molecules, the gap in r²SCAN+rVV10 was typically 35 to 45% narrower than by G₀W₀ in our tests."], "values": {"mean_charges_e": {"N": -1.15, "H": -0.08, "B": 1.79}, "charges_of_unlike_sites_e": {"H1": -0.65, "H2": -0.65, "H3": 0.49, "H4": 0.49, "H5": -0.65}, "mean_basin_volumes_Å3": {"N": 14.7, "H": 6.1, "B": 3.6}}, "structure": {"cell": {"a": 8.289, "b": 4.041, "c": 3.99}, "sites": [["N", "2a", 0, 0, 0], ["H", "2c", 0.25, 0.1774, 0.4932], ["H", "2c", 0.25, 0.4888, 0.878], ["H", "4d", 0.0776, 0.1332, 0.1487], ["H", "4d", 0.0659, 0.8407, 0.8515], ["H", "4d", 0.1301, 0.6041, 0.4595], ["B", "2c", 0.25, 0.4704, 0.572]], "relaxed_in": "r²SCAN+rVV10", "starting_structure": "a calculated one from the Materials Project"}, "ground_state": {"method": "r²SCAN+rVV10", "program": "our DFT code", "energy_above_hull_meV_per_atom": 67, "magnetic_order": "none"}, "run_times": {"this_property": ["Our DFT code, r²SCAN+rVV10 single point with Bader charges (20 atoms, 294 k-points): 4 s on 16 vCPUs (AMD EPYC)."]}}